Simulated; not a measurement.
{"formula": "Ag5GaAl2", "space_group": "Pbam", "property": "electric field gradients and quadrupole couplings", "method": {"name": "r²SCAN", "program": "dft", "known_error": "In our tests on 74 crystals, 83 quadrupole couplings of various elements lay typically 10% from the measured ones, and within 25% four times in five, though small ones can be far off."}, "notes": ["The gradients are for atoms at rest. Vzz is the tensor's principal value of largest size. A coupling is the size of eQVzz/h, for the isotope's tabulated quadrupole moment Q (Stone, IAEA, INDC(NDS)-0833, 2021). A site's number counts its element's sites in the structure's order."], "caution": "Some of these results are doubtful; see the notes after them.", "values": {"sites": {"Ag1": {"Vzz_1e21_V_per_m2": -1.97, "asymmetry": 0.97}, "Ag2": {"Vzz_1e21_V_per_m2": -1.73, "asymmetry": 0.13}, "Ag3": {"Vzz_1e21_V_per_m2": 1.09, "asymmetry": 0.61}, "Ga": {"Vzz_1e21_V_per_m2": 1.42, "asymmetry": 0.26, "isotope": "69Ga", "quadrupole_coupling_size_MHz": 5.87, "highest_NQR_line_MHz": 2.97}, "Al": {"Vzz_1e21_V_per_m2": -0.37, "asymmetry": 0.95, "Vzz_axis": "at 46° to its shortest bond (to Ag)", "isotope": "27Al", "quadrupole_coupling_size_MHz": 1.32, "highest_NQR_line_MHz": 0.352}}}, "structure": {"cell": {"a": 5.743, "b": 11.468, "c": 4.016}, "sites": [["Ag", "2a", 0, 0, 0], ["Ag", "4g", 0.0079, 0.2541, 0], ["Ag", "4h", 0.2404, 0.6197, 0.5], ["Ga", "2c", 0, 0.5, 0], ["Al", "4h", 0.2394, 0.8697, 0.5]], "relaxed_in": "r²SCAN", "starting_structure": "a calculated one from the Alexandria database"}, "ground_state": {"method": "r²SCAN", "program": "dft", "energy_above_hull_meV_per_atom": 59, "magnetic_order": "none"}, "notes_on_the_results": {"notes": ["At Al, a coarser mesh of k-points changes the gradient by 19%.", "By Löwdin's projections, Al's p orbital along the axis of Vzz holds 0.93 electrons, and the two across it 0.83 each on average. These counts move charge from anions to cations, so they compare only between sites with like neighbours, and to about 0.03 electron. In our tests an imbalance of under 0.2 electron followed the gradient poorly.", "At Ag1, Ag2, Ag3 and Ga, a coarser mesh of k-points may change the gradient by up to a quarter, or by 0.04 × 10²¹ V/m² where it is small.", "Where the asymmetry is near 1, Vzz's sign and axis say little."]}, "run_times": {"this_property": ["r²SCAN single point with electric field gradients, 2 runs (16 atoms): 23 s (324 k-points) and 40 s (704 k-points) on 16 vCPUs (Intel Xeon).", "r²SCAN single point (16 atoms, 324 k-points): 27 s on 16 vCPUs (Intel Xeon).", "Together these used 24 vCPU-minutes."]}}